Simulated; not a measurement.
{"formula": "LiBi2MnO6", "space_group": "R3", "property": "band gap", "method": {"name": "HSE06, without phonons or spin–orbit coupling, but for the values that name the coupling", "program": "dft", "known_error": "In our tests on 44 magnetic insulators of 3d metals, HSE06 missed the measured gap, mostly an edge of absorption, by 0.7 eV on average, and was usually too wide."}, "notes": ["Whether the gap is direct is judged in the zone of the magnetic cell, which is twice as large as the crystal's primitive cell and folds its bands.", "That is with the moments along c, and is only an estimate, since a magnet's band edges may be other states in the two methods.", "The remaining notes are on the crystal's structure and ground state.", "r²SCAN+U can choose the wrong magnetic order, or give one to a crystal that really has none."], "caution": "The crystal's structure or ground state is in some doubt; see the notes after the results.", "structure": {"cell": {"a": 5.451, "c": 13.936}, "sites": [["Li", "3a", 0, 0, 0], ["Bi", "3a", 0, 0, 0.2236], ["Bi", "3a", 0, 0, 0.7352], ["Mn", "3a", 0, 0, 0.5188], ["O", "9b", 0.0357, 0.4193, 0.2728], ["O", "9b", 0.0944, 0.7551, 0.115]], "relaxed_in": "r²SCAN+U (U = 1.7 eV on Mn)", "starting_structure": "a calculated one from the Alexandria database"}, "values": {"band_gap_eV": 1.31, "gap_type": "indirect", "least_direct_gap_eV": 1.35, "band_gap_with_spin_orbit_eV": 1.29, "sizes_of_the_largest_moments_within_atomic_spheres_μB": {"Mn": 2.56, "O": 0.21}}, "ground_state": {"method": "r²SCAN+U", "program": "dft", "energy_above_hull_meV_per_atom": 63, "band_gap_eV": 0.67, "band_gap_with_spin_orbit_eV": 0.65, "magnetic_order": "antiferromagnetic", "kind_of_order_is_decided_in_this_method": false}, "notes_on_the_results": {"notes": ["The gap with spin–orbit coupling is HSE06's, less the 0.02 eV that the coupling takes from the gap in r²SCAN+U on this structure.", "The coupling changes the ground state's gap by at most a third, and on average narrows its direct gaps by under a third of the least one, so the bands are taken not to be inverted by it.", "The remaining notes are on the crystal's structure and ground state.", "The magnetic order is undecided, since the lowest states are too close to rank with confidence.", "The gap depends on the order: in r²SCAN+U and on the same k-points, another state, with a net moment of 2.0 μB per formula unit, has a gap that is 0.21 eV narrower."]}, "run_times": {"this_property": ["HSE06 single point with band energies (20 atoms, 32 k-points, bands at 2 k-points, spin-polarised): 1.7 min on 16 vCPUs (Intel Xeon)."]}}